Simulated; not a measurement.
{"formula": "CsIn2PuI6", "space_group": "P1", "property": "refractive index and optical absorption", "method": {"name": "r²SCAN+rVV10 by independent particles, moved to HSE06's gap, without excitons, local fields, phonons or spin–orbit coupling", "program": "dft", "known_error": "We have no test on magnets, and in our tests on 54 other crystals with direct gaps over 1.2 eV, it missed the refractive index measured below the gap by 3% on average."}, "notes": ["Spin–orbit coupling, which is left out, splits a partly filled f shell, and may change the gap and this spectrum markedly.", "The onsets share the error of HSE06's gap. We have no test on such magnets, and in our tests on four magnetic dioxides of actinides HSE06 missed the measured gap by 0.3 eV on average.", "The remaining notes are on the crystal's structure and ground state.", "A partly filled 5f shell has several states in r²SCAN, and a calculation can end in one that is up to 0.1 eV per atom above the lowest, with another gap and another ranking of the magnetic orders. An order of the 5f electrons can distort a crystal far more here than it really does: in our tests it strained a cubic one by 3.5%.", "r²SCAN puts the filled 5f levels of plutonium too high and the empty ones too low, so the real gap may be much wider than r²SCAN's, as it was by 1.5 to 2 eV in our tests of three dioxides.", "r²SCAN+rVV10 can choose the wrong magnetic order, or give one to a crystal that really has none."], "caution": "Some of these results are doubtful; see the notes after them.", "structure": {"cell": {"a": 7.673, "b": 8.674, "c": 8.69, "alpha": 95.46, "beta": 115.54, "gamma": 110.64}, "sites": [["Cs", "1a", 0, 0, 0], ["In", "1a", 0.6275, 0.2926, 0.8426], ["In", "1a", 0.6302, 0.8302, 0.4142], ["Pu", "1a", 0.9908, 0.4812, 0.4305], ["I", "1a", 0.1335, 0.2541, 0.6683], ["I", "1a", 0.1886, 0.4704, 0.1871], ["I", "1a", 0.3825, 0.828, 0.6617], ["I", "1a", 0.5988, 0.1299, 0.1743], ["I", "1a", 0.7403, 0.6333, 0.1442], ["I", "1a", 0.7964, 0.5797, 0.6495]], "relaxed_in": "r²SCAN+rVV10", "starting_structure": "a calculated one from the Alexandria database"}, "values": {"refractive_index_at_long_wavelengths": 2.09, "electronic_permittivity": 4.38, "refractive_index_at_589_nm": 2.29, "refractive_index_at_589_nm_by_polarisation": {"at 58° from c": 2.22, "at 35° from a": 2.27, "at 36° from b": 2.39}, "birefringence_at_long_wavelengths": 0.097, "birefringence_at_589_nm": 0.167, "abbe_number": null, "onset_of_direct_absorption_at_1_per_μm_eV": 2.08, "onset_above_band_gap_eV": 0.22, "onset_of_direct_absorption_at_10_per_μm_eV": 3.97, "direct_absorption_at_589_nm_per_μm": 1.4, "efficiency_of_an_ideal_solar_cell_0.5_μm_thick_by_direct_absorption_percent": 16.4}, "ground_state": {"method": "r²SCAN+rVV10", "program": "dft", "energy_above_hull_meV_per_atom": 64, "magnetic_order": "antiferromagnetic", "kind_of_order_is_decided_in_this_method": false}, "notes_on_the_results": {"notes": ["Every transition is moved up by 1.10 eV, which makes the least direct gap 1.89 eV, as in HSE06. The band gap in HSE06 is 1.87 eV, and without phonons nothing is absorbed between the two.", "The transition across r²SCAN+rVV10's least direct gap is forbidden or nearly so: its Kane energy 2|p|²/m is under 0.01 eV. The first transition at that point whose mean Kane energy is 1 eV or more lies 1.99 eV higher.", "The polarisations' onsets lie close together: their spread, from where one reaches 1 per μm to where all do, is 0.06 eV.", "Up to 9 eV, the mean ε₂, smoothed by 0.1 eV, has peaks of 0.46 at 2.2 eV, 5.0 at 4.7 eV, 5.5 at 6.1 eV and 4.1 at 8.1 eV.", "Light of 589 nm lies above the direct gap, so the index there is the real part of a complex one, which we haven't tested and which can change fast with the wavelength. The mean index rises by 0.0023 from 656 to 486 nm, for an Abbe number of 574.5, which doesn't count, since the crystal absorbs at or near those wavelengths.", "Sunlight (AM1.5G) offers 17.8 mA/cm² above the band gap of 1.87 eV, of which a film 500 nm thick on a mirror, with no reflection at its front, absorbs 11.4. With only the radiative loss of a perfect absorber with that gap, a film's efficiency would be 16.4%. That is as uncertain as the absorption near the edge.", "The shift exceeds the gap that it corrects, so the strength of the absorption near the edge is uncertain. Where that absorption is strong, the index is uncertain too, even at long wavelengths. In a magnet one shift for all transitions is crude, and those within an ion's own shell, which colour many such crystals, are missing. With Pu, spin–orbit coupling could lower the edge by anything from almost nothing to about 1.2 eV, and no value from this spectrum is corrected for that. If p, d or f levels of Pu and I form a band edge, spin–orbit coupling mixes them, which can brighten a weak or forbidden transition, though not one that parity forbids. r²SCAN+rVV10 misplaces the f levels of Pu, so the transitions from or to them are unreliable.", "The remaining notes are on the crystal's structure and ground state.", "The crystal's relaxation began in space group R3 with 10 atoms in the primitive cell, and didn't keep that symmetry.", "The ground state's moments on plutonium are the spins alone, without the orbital moments that spin–orbit coupling brings. The real moments on plutonium, and their order, may be quite different, or they may vanish.", "The magnetic order is undecided, since the lowest states are too close to rank with confidence.", "The ground state's band edges weren't searched for again with spin–orbit coupling, so its gap with that may be too wide."]}, "run_times": {"this_property": ["HSE06 single point with band energies, 2 runs (20 atoms, 6 k-points, bands at 6 k-points, spin-polarised): 71 min each on 32 vCPUs (Intel Xeon).", "PBEsol+U single point, 2 runs (20 atoms, 4 k-points, spin-polarised): 93 s to 5.5 min each on 4 vCPUs (Intel Xeon).", "PBEsol+U search for the lowest filling of the orbitals (20 atoms, 4 k-points, spin-polarised, light settings): 8.3 min on 4 vCPUs (Intel Xeon).", "r²SCAN+rVV10 single point with independent-particle optics, with its SCF unconverged, 2 runs (20 atoms, 48 k-points, spin-polarised): 26 min (1 k-point for the optics, 62 empty bands) and 35 min (176 empty bands) on 16 vCPUs (Intel Xeon).", "r²SCAN+rVV10 single point with independent-particle optics, 2 runs (20 atoms, 48 k-points, spin-polarised): 20 min (1 k-point for the optics, 62 empty bands) and 40 min (176 empty bands, k·p interpolation between the k-points) on 32 vCPUs.", "Together these used 125 vCPU-hours."]}}